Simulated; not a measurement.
{"formula": "Sr3Fe2GeO9", "space_group": "P-3m1", "property": "optical response and colour of a metal", "method": {"name": "r²SCAN+U (U = 2.5 eV on Fe)", "program": "dft", "known_error": "In our tests on 21 metals, its reflectance near 633 nm missed the measured one by 4 percentage points in the median, but by 19 to 28 in copper, TiN and AuAl₂, and in an earlier test by 38 in VN."}, "notes": ["The spectrum is that of independent particles, without local fields or spin–orbit coupling. The free electrons' damping isn't calculated, but taken as 0.1 eV. The transitions between bands are smeared by 0.1 eV, and their lifetimes, which would smooth peaks and dips, are left out.", "A reflectance is a flat surface's at normal incidence, and the colour is that of its mirror reflection in daylight. They and ε are means over polarisations. The film is free-standing and has that mean ε, and the sunlight is AM1.5G. The sphere is far smaller than the wavelength, and a value for a range is a mean over photon energy. The dip is the lowest clear local minimum from 390 to 750 nm, and its place is only rough.", "These are the figures of the magnetic order that is given, and can change much with that order. The plasma energy and colour can be far off if the moments are false.", "The lowest plasmon is taken as the first energy at which ε₁ rises through zero with an ε₂ under 2, or under 5 if that zero is sharp.", "The remaining notes are on the crystal's structure and ground state.", "r²SCAN+U can choose the wrong magnetic order, or give one to a crystal that really has none."], "caution": "The crystal's structure or ground state is in some doubt; see the notes after the results.", "structure": {"cell": {"a": 5.436, "c": 6.646}, "sites": [["Sr", "1a", 0, 0, 0], ["Sr", "2d", "1/3", "2/3", 0.3337], ["Fe", "2d", "1/3", "2/3", 0.8305], ["Ge", "1b", 0, 0, 0.5], ["O", "3e", 0.5, 0, 0], ["O", "6i", 0.1643, 0.8357, 0.6641]], "relaxed_in": "r²SCAN+U (U = 2.5 eV on Fe)", "starting_structure": "a calculated one from the Alexandria database"}, "values": {"unscreened_plasma_energy_of_free_electrons_eV": 1.79, "least_unscreened_plasma_energy_over_polarisations_eV": 1.71, "polarisation_of_plasmon_and_onset": "none, as they are those of the mean ε", "lowest_plasmon_eV": null, "interband_onset_eV": null, "reflectance_percent": {"450 nm": 25, "550 nm": 15, "633 nm": 19, "650 nm": 22}, "permittivity_at_633_nm": {"ε1": 1.3, "ε2": 3.3}, "dip_in_reflectance": {"wavelength_nm": 570, "reflectance_percent": 14}, "interband_ε2": {"0.5 eV": 7.6, "0.75 eV": 7.4, "1 eV": 7.4, "1.25 eV": 9.8, "1.5 eV": 8.5, "2 eV": 3.0, "3 eV": 7.0, "5 eV": 0.77}, "colour_CIELAB": {"L*": 47, "a*": 9, "b*": -16, "C*": 18}, "sunlight_absorbed_by_an_opaque_piece_percent": 71, "daylight_through_a_10_nm_film_percent": 74, "width_of_hyperbolic_range_eV": 0.0, "absorption_of_a_small_sphere_in_water_um2_per_um3": {"400 to 700 nm": 16, "700 to 1350 nm": 11}, "mean_interband_ε2_from_800_to_2500_nm": 8.3}, "ground_state": {"method": "r²SCAN+U", "program": "dft", "energy_above_hull_meV_per_atom": 34, "magnetic_order": "ferromagnetic"}, "notes_on_the_results": {"notes": ["The free electrons' plasma energy is 1.79 eV (1.8 across c and 1.7 along c). The mean ε₁ first rises through zero at 0.52 eV, but with an ε₂ of 9.8 that is too damped to count as a plasmon. The mean ε has no plasmon up to 24 eV.", "Up to 8 eV, the mean ε₂ of the transitions between bands has local peaks of 10 at 1.3 eV, 6.9 at 3.0 eV and 2.3 at 7.4 eV. It is already over 1 at 0.3 eV, the lowest energy that is looked at, so no onset is given. But it falls under 1 higher up. Counting only energies below 5 eV, it stays there longest from 4.62 eV, and that stretch ends at 5.48 eV.", "At 633 nm, by axis, ε is 1.7 + 2.7i across c and 0.47 + 4.5i along c. Depending on the polarisation, it reflects 14% across c and 27% along c, a contrast of 13 points.", "Between 0.5 and 5 eV, a small sphere of it in water absorbs with its most prominent peak at 3.76 eV, where its cross-section for each volume is 60 μm² per μm³ and ε is −0.20 + 3.6i. The sphere's plasmon needs ε₁ near −3.5 and a small ε₂.", "From 3.25 eV to 3.64 eV, ε₁ is negative for one polarisation and positive for another, and that is the widest of several such stretches. But to count as hyperbolic it has to be larger in size than ε₂ in both, and no such range is 0.05 eV wide. Within that stretch it comes nearest at 3.32 eV, where ε is 1.5 + 5.5i across c and −0.32 + 6.0i along c.", "The remaining notes are on the crystal's structure and ground state.", "The crystal comes out as a metal with its U, which suits insulators: a U favours moments, and an order of charges or orbitals that would open a gap can be missed."]}, "run_times": {"this_property": ["r²SCAN+U single point with independent-particle optics (15 atoms, 486 k-points, 81 empty bands, spin-polarised): 44 min on 16 vCPUs (AMD EPYC)."]}}